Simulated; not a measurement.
{"formula": "Mg4IrZn", "space_group": "I4/mcm", "property": "plasma frequency and Fermi velocity", "method": {"name": "r²SCAN", "program": "The DFT code and BoltzTraP2 26.3.1", "known_error": "In our tests on 28 metals, its plasma frequencies missed the measured ones by 13% in the median and were mostly too high, most of all in the magnets Fe and FeSn, at 1.7 and 2.6 times the measured."}, "caution": "Some of these results are doubtful; see the notes after them.", "values": {"plasma_frequency_eV": null, "rms_fermi_velocity_1e5_m_per_s": null, "resistivity_times_mean_free_path_1e-16_ohm_m2": null}, "structure": {"cell": {"a": 6.474, "c": 10.941}, "sites": [["Mg", "16l", 0.1742, 0.6742, 0.138], ["Ir", "4a", 0, 0, 0.25], ["Zn", "4c", 0, 0, 0]], "relaxed_in": "r²SCAN", "starting_structure": "a calculated one from the Alexandria database"}, "ground_state": {"method": "r²SCAN", "program": "dft", "energy_above_hull_meV_per_atom": 64, "magnetic_order": "none"}, "notes_on_the_results": {"notes": ["The sums over the Fermi surface are at 300 K, without spin–orbit coupling. The plasma frequency is Drude's, unscreened. All electrons are taken to have one mean free path λ, which isn't calculated. Correlations that make electrons heavier are left out. The figures below failed a check, so they are only a guide, and aren't given as values.", "The plasma frequency is 5.83 eV in the ab plane and 4.95 along c, with a root mean square of 5.55. The root-mean-square velocity is 7.03 × 10⁵ m/s. On their own k-mesh, these sums have 0.46 states per eV and atom at the Fermi level.", "The resistivity times λ is 11.6 × 10⁻¹⁶ Ω m² in the ab plane and 14.4 along c, with a harmonic mean of 12.4.", "These figures fail our check of the slopes at some points, where the interpolated ones are about 6% too shallow."]}, "run_times": {"this_property": ["r²SCAN single point with band energies (12 atoms, 200 k-points, bands at 40 k-points): 19 s on 4 vCPUs (AMD EPYC).", "r²SCAN single point with band energies, 20 runs (12 atoms, 200 k-points): from 11 s (bands at 102 k-points) to 55 s (bands at 1,666 k-points) on 16 vCPUs (AMD EPYC), summing to 9.5 min.", "BoltzTraP2, band interpolation and Boltzmann transport, 5 runs (12 atoms): from 6 s (7 bands, 40 irreducible k-points) to 21 s (8 bands, 1,452 irreducible k-points) on 4 vCPUs (AMD EPYC), summing to 54 s.", "BoltzTraP2, band interpolation and Boltzmann transport, 2 runs (12 atoms, 8 bands): 95 s (4,408 irreducible k-points) and 11 min (11,661 irreducible k-points) on 32 vCPUs (AMD EPYC).", "Together these used 9.5 vCPU-hours."]}}